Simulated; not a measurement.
{"formula": "C15H13FN2O", "space_group": "C2", "property": "electric field gradients and quadrupole couplings", "method": {"name": "r²SCAN+rVV10", "program": "dft", "known_error": "In our tests on 74 crystals, 83 quadrupole couplings of various elements lay typically 10% from the measured ones, and within 25% four times in five, though small ones can be far off."}, "notes": ["The gradients are for atoms at rest. Vzz is the tensor's principal value of largest size. A coupling is the size of eQVzz/h, for the isotope's tabulated quadrupole moment Q (Stone, IAEA, INDC(NDS)-0833, 2021). A site's number counts its element's sites in the structure's order.", "Our tests had no ²H, and no ¹⁴N in a molecule. Where water or a CH₃, NH₃ or NH₄ group turns, a measured coupling is an average, and can be far smaller.", "The remaining notes are on the crystal's structure and ground state.", "In a crystal of molecules, the gap in r²SCAN+rVV10 was typically 35 to 45% narrower than by G₀W₀ in our tests."], "caution": "Some of these results are doubtful; see the notes after them.", "structure": {"cell": {"a": 20.019, "b": 5.064, "c": 13.149, "beta": 115.23}, "sites": [["C", "4c", 0.0057, 0, 0.1328], ["C", "4c", 0.0257, 0.2555, 0.7416], ["C", "4c", 0.0215, 0.2141, 0.2068], ["C", "4c", 0.0552, 0.841, 0.8897], ["C", "4c", 0.0869, 0.1005, 0.7624], ["C", "4c", 0.0825, 0.3941, 0.2262], ["C", "4c", 0.1017, 0.8918, 0.8376], ["C", "4c", 0.1152, 0.8933, 0.4878], ["C", "4c", 0.1367, 0.721, 0.5788], ["C", "4c", 0.1595, 0.1088, 0.493], ["C", "4c", 0.1867, 0.5525, 0.2126], ["C", "4c", 0.2014, 0.7661, 0.675], ["C", "4c", 0.2086, 0.5827, 0.1151], ["C", "4c", 0.224, 0.1557, 0.5892], ["C", "4c", 0.2446, 0.9877, 0.6814], ["H", "4c", 0.0425, 0.966, 0.0931], ["H", "4c", 0.0666, 0.6751, 0.9469], ["H", "4c", 0.064, 0.8596, 0.4138], ["H", "4c", 0.0842, 0.5743, 0.2734], ["H", "4c", 0.1217, 0.1424, 0.72], ["H", "4c", 0.1026, 0.5516, 0.5748], ["H", "4c", 0.1492, 0.7667, 0.8547], ["H", "4c", 0.1439, 0.2445, 0.4229], ["H", "4c", 0.1669, 0.7474, 0.2243], ["H", "4c", 0.178, 0.2058, 0.0677], ["H", "4c", 0.2193, 0.3625, -0.0091], ["H", "4c", 0.218, 0.6297, 0.7453], ["H", "4c", 0.2424, 0.8266, 0.4069], ["O", "4c", 0.2362, 0.794, 0.1043], ["N", "4c", 0.1309, 0.3488, 0.1893], ["N", "4c", 0.1978, 0.3734, 0.0488], ["F", "4c", 0.0105, 0.4539, 0.6666]], "relaxed_in": "r²SCAN+rVV10", "starting_structure": "a measured one from the Crystallography Open Database"}, "values": {"sites": {"C1": {"Vzz_1e21_V_per_m2": 3.13, "asymmetry": 0.19}, "C2": {"Vzz_1e21_V_per_m2": -4.48, "asymmetry": 0.78}, "C3": {"Vzz_1e21_V_per_m2": 1.84, "asymmetry": 0.38}, "C4": {"Vzz_1e21_V_per_m2": 2.64, "asymmetry": 0.11}, "C5": {"Vzz_1e21_V_per_m2": 2.44, "asymmetry": 0.22}, "C6": {"Vzz_1e21_V_per_m2": 3.4, "asymmetry": 0.07}, "C7": {"Vzz_1e21_V_per_m2": 3.33, "asymmetry": 0.07}, "C8": {"Vzz_1e21_V_per_m2": 3.01, "asymmetry": 0.12}, "C9": {"Vzz_1e21_V_per_m2": 3.1, "asymmetry": 0.07}, "C10": {"Vzz_1e21_V_per_m2": 3.0, "asymmetry": 0.15}, "C11": {"Vzz_1e21_V_per_m2": 1.71, "asymmetry": 0.44}, "C12": {"Vzz_1e21_V_per_m2": 2.9, "asymmetry": 0.09}, "C13": {"Vzz_1e21_V_per_m2": 3.84, "asymmetry": 0.33}, "C14": {"Vzz_1e21_V_per_m2": 2.92, "asymmetry": 0.14}, "C15": {"Vzz_1e21_V_per_m2": 2.33, "asymmetry": 0.83}, "H1": {"Vzz_1e21_V_per_m2": 2.86, "asymmetry": 0.04, "isotope": "2H", "quadrupole_coupling_size_MHz": 0.198, "highest_NQR_line_MHz": 0.15}, "H2": {"Vzz_1e21_V_per_m2": 2.86, "asymmetry": 0.06, "isotope": "2H", "quadrupole_coupling_size_MHz": 0.198, "highest_NQR_line_MHz": 0.151}, "H3": {"Vzz_1e21_V_per_m2": 2.87, "asymmetry": 0.05, "isotope": "2H", "quadrupole_coupling_size_MHz": 0.198, "highest_NQR_line_MHz": 0.152}, "H4": {"Vzz_1e21_V_per_m2": 2.59, "asymmetry": 0.07, "isotope": "2H", "quadrupole_coupling_size_MHz": 0.179, "highest_NQR_line_MHz": 0.138}, "H5": {"Vzz_1e21_V_per_m2": 2.87, "asymmetry": 0.07, "isotope": "2H", "quadrupole_coupling_size_MHz": 0.198, "highest_NQR_line_MHz": 0.152}, "H6": {"Vzz_1e21_V_per_m2": 2.89, "asymmetry": 0.06, "isotope": "2H", "quadrupole_coupling_size_MHz": 0.2, "highest_NQR_line_MHz": 0.153}, "H7": {"Vzz_1e21_V_per_m2": 2.86, "asymmetry": 0.05, "isotope": "2H", "quadrupole_coupling_size_MHz": 0.198, "highest_NQR_line_MHz": 0.151}, "H8": {"Vzz_1e21_V_per_m2": 2.94, "asymmetry": 0.06, "isotope": "2H", "quadrupole_coupling_size_MHz": 0.203, "highest_NQR_line_MHz": 0.155}, "H9": {"Vzz_1e21_V_per_m2": 2.53, "asymmetry": 0.03, "isotope": "2H", "quadrupole_coupling_size_MHz": 0.175, "highest_NQR_line_MHz": 0.133}, "H10": {"Vzz_1e21_V_per_m2": 3.54, "asymmetry": 0.15, "isotope": "2H", "quadrupole_coupling_size_MHz": 0.244, "highest_NQR_line_MHz": 0.192}, "H11": {"Vzz_1e21_V_per_m2": 2.94, "asymmetry": 0.16, "isotope": "2H", "quadrupole_coupling_size_MHz": 0.203, "highest_NQR_line_MHz": 0.161}, "H12": {"Vzz_1e21_V_per_m2": 2.73, "asymmetry": 0.07, "isotope": "2H", "quadrupole_coupling_size_MHz": 0.189, "highest_NQR_line_MHz": 0.145}, "H13": {"Vzz_1e21_V_per_m2": 2.85, "asymmetry": 0.07, "isotope": "2H", "quadrupole_coupling_size_MHz": 0.197, "highest_NQR_line_MHz": 0.151}, "O": {"Vzz_1e21_V_per_m2": -13.5, "asymmetry": 0.48, "isotope": "17O", "quadrupole_coupling_size_MHz": 8.36, "highest_NQR_line_MHz": 2.41}, "N1": {"Vzz_1e21_V_per_m2": -8.81, "asymmetry": 0.16, "Vzz_axis": "at 49° to its shortest bond (to C)", "isotope": "14N", "quadrupole_coupling_size_MHz": 4.35, "highest_NQR_line_MHz": 3.44}, "N2": {"Vzz_1e21_V_per_m2": -5.75, "asymmetry": 0.32, "Vzz_axis": "at 86° to the line to its nearest atom, an H", "isotope": "14N", "quadrupole_coupling_size_MHz": 2.84, "highest_NQR_line_MHz": 2.36}, "F": {"Vzz_1e21_V_per_m2": 27.2, "asymmetry": 0.17}}}, "ground_state": {"method": "r²SCAN+rVV10", "program": "dft", "energy_above_hull_meV_per_atom": 225, "magnetic_order": "none"}, "notes_on_the_results": {"notes": ["By Löwdin's projections, N1's p orbital along the axis of Vzz holds 1.59 electrons, and the two across it 1.15 each on average; N2's p orbital along the axis of Vzz holds 1.61 electrons, and the two across it 1.30 each on average. These counts move charge from anions to cations, so they compare only between sites with like neighbours, and to about 0.03 electron. In our tests such counts followed large changes of a gradient, but not always those of about 10%.", "Where the asymmetry is near 1, Vzz's sign and axis say little.", "The remaining notes are on the crystal's structure and ground state.", "Its volume ends 8% smaller than in the measured structure from which it began. The calculation leaves out thermal and zero-point expansion."]}, "run_times": {"this_property": ["r²SCAN+rVV10 single point with electric field gradients (64 atoms, 81 k-points): 49 s on 16 vCPUs (Intel Xeon).", "r²SCAN+rVV10 single point (64 atoms, 81 k-points): 85 s on 16 vCPUs (AMD EPYC).", "Together these used 36 vCPU-minutes."]}}